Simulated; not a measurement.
{"formula": "Pt2AgIn", "space_group": "P4/mmm", "property": "relaxed structure and formation energy", "method": {"name": "r²SCAN", "program": "our DFT code", "known_error": "On alloys and other crystals with few anions or none in our tests, it missed measured formation enthalpies by 0.05 eV per atom and volumes by 1.5% on average. Its competing phases and elements may have used any of our builds. Put on one zero, their energies agreed within 0.13 meV per atom in nine of ten, but about one magnetic run in fifty ended in another state."}, "notes": ["A learned potential took the relaxation's first steps, and DFT finished it. No distortion of lower symmetry was looked for, except any that an order of spins or orbitals brings, so the crystal may be unstable against one.", "The values with spin–orbit coupling rest on a further run, with no atom moved. All the others leave it out. In our tests on six compounds, our DFT code and VASP differed by 0.01 eV per atom on average in the coupling's effect on the formation energy.", "The hull is built from a list of measured and predicted phases of these elements, in the same method. Most of those were relaxed by a learned potential and then loosely by DFT, which in a few left the potential's cell as it was.", "In our tests the cohesive energies of 22 transition metals missed by 0.4 eV per atom on average, and a compound carries its elements' errors in proportion.", "The states at the Fermi level are averaged over about 0.1 eV.", "The formation energy is relative to fcc Pt, fcc Ag and tetragonal In.", "Our list of phases has no other structure of this formula, so none was compared."], "values": {"formation_energy_eV_per_atom": -0.366, "energy_above_hull_meV_per_atom": 22, "cohesive_energy_eV_per_atom": 4.52, "band_gap_eV": 0.0, "states_at_fermi_level_per_eV_per_atom": 0.25, "unenhanced_sommerfeld_coefficient_mJ_per_K2_per_mol_of_atoms": 0.59, "density_g_per_cm3": 15.26, "volume_Å3_per_atom": 16.67, "magnetic_order": "none", "formation_energy_with_spin_orbit_eV_per_atom": -0.333, "band_gap_with_spin_orbit_eV": 0.0, "states_at_fermi_level_with_spin_orbit_per_eV_per_atom": 0.26, "dimensions_of_bonding": 3, "is_polar": false, "nearest_neighbours_Å": {"Pt–Ag": 2.84, "Pt–In": 2.84}, "neighbours": {"Pt": "4 Ag at 2.84 Å, 4 In at 2.84 Å and 4 Pt at 2.93 Å [cuboctahedron]", "Ag": "8 Pt at 2.84 Å and 4 In at 2.93 Å [cuboctahedron]", "In": "8 Pt at 2.84 Å and 4 Ag at 2.93 Å [cuboctahedron]"}, "shortest_distances_of_other_pairs_Å": {"Ag–Ag": 3.89, "In–In": 3.89}, "lowest_mixture_of_other_formulas": [{"formula": "Pt3In2", "space_group": "P6_3/mmc", "share_of_atoms": 0.476, "formation_energy_eV_per_atom": -0.583, "structure_is_from": "the Materials Project"}, {"formula": "PtAg7", "space_group": "Fm-3m", "share_of_atoms": 0.286, "formation_energy_eV_per_atom": -0.026, "structure_is_from": "Alexandria"}, {"formula": "Pt3In", "space_group": "Pm-3m", "share_of_atoms": 0.238, "formation_energy_eV_per_atom": -0.433, "structure_is_from": "the Materials Project"}], "energy_above_that_mixture_meV_per_atom": 22}, "structure": {"cell": {"a": 4.141, "c": 3.889}, "sites": [["Pt", "2e", 0, 0.5, 0.5], ["Ag", "1a", 0, 0, 0], ["In", "1c", 0.5, 0.5, 0]], "relaxed_in": "r²SCAN", "before_relaxation": {"source": "a calculated one, made by putting other elements into a structure from the Materials Project or the Crystallography Open Database and relaxing it with the learned potential PET-OMat", "space_group": "P4/mmm", "cell": {"a": 4.186, "c": 3.911}, "sites": [["Pt", "2e", 0, 0.5, 0.5], ["Ag", "1a", 0, 0, 0], ["In", "1c", 0.5, 0.5, 0]]}}, "notes_on_the_results": {"notes": ["The relaxed crystal is itself among the listed phases, one built by analogy with a form of Pt₂CuIn.", "No lower state came from starting with parallel spins.", "Its electrons could fill whole bands, but these overlap the next by at least 1.31 eV."]}, "run_times": {"relaxation_and_ground_state": ["The learned potential PET-MAD, first guess at the structure, which DFT may not use (4 atoms): 18 s on 4 vCPUs (Intel Xeon).", "Our DFT code, r²SCAN single point, 4 runs (4 atoms): from 3 s (432 k-points, light settings) to 6 s (432 k-points, spin-polarised, light settings) on 4 vCPUs, summing to 17 s.", "Our DFT code, r²SCAN relaxation (4 atoms, 588 k-points, 5 steps): 11 s on 4 vCPUs (Intel Xeon Platinum 8259CL).", "Our DFT code, r²SCAN relaxation (4 atoms, 3,168 k-points, 5 steps): 8 s on 16 vCPUs (AMD EPYC).", "Our DFT code, r²SCAN single point with band energies (4 atoms, 640 k-points, bands at 291 k-points): 9 s on 4 vCPUs (AMD EPYC).", "Our DFT code, r²SCAN single point with density of states (4 atoms, 2,000 k-points): 11 s on 4 vCPUs (AMD EPYC).", "Our DFT code, r²SCAN+SOC single point with density of states (4 atoms, 2,000 k-points): 69 s on 4 vCPUs (Intel Xeon Platinum 8259CL).", "Together these used 11 vCPU-minutes."]}}